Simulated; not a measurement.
{"formula": "LaSF", "space_group": "Pnma", "property": "orbital make-up of the electronic states", "method": {"name": "r²SCAN, with Löwdin's projections of the states", "program": "our DFT code", "known_error": "In our tests on 61 crystals, our DFT code and VASP agreed within 0.05 eV on a centre and 1 point on a share nine times in ten, but another choice of orbitals often changes a share by 10 to 60% of itself, and typically moves a centre by 0.1 eV, or by 0.3 for an early metal's d and 0.7 for a metal's p."}, "notes": ["Our DFT code projects the states on free atoms' orbitals, made orthogonal by Löwdin's method, and our own script averages over energy, so counts and shares are approximate.", "A shell's centre is the mean energy of the middle 80% of its filled states, over all its element's atoms, and its marks are the means around their 10% and 90% points. Its count includes its share of the bonds, so a formally empty shell has one too.", "What a shell has below the lowest energy that is counted, as in the 2s bands of N, O and F, is left out, so its count can be short.", "Energies are from the valence-band top, and states are counted down to −12 eV. A shell may have gaps between its marks, so its centre is a mean and needn't be a level. Weight in a distant band can pull a mark far out, and the centre too.", "The shares of the highest filled and the lowest empty state are means over any states that are degenerate with them. Those within 0.3 eV can differ, since a flatter band nearby can outweigh that state.", "The rest of the states lies in shells that aren't named, such as most elements' outer s, or in no orbital, as between the atoms. Most metals' empty p shells aren't projected on, so their neighbours' counts and shares take in part of that weight.", "The d shell of La is wide enough to take in part of the neighbours' states, so its weight in the filled states can be too high.", "The f shell of La is empty in the free atom, so its count is mixed in from other states, and its weight in the filled states depends much on the projection.", "r²SCAN puts the empty f levels of La too low, so their share of the lowest empty states can be too high.", "The remaining notes are on the crystal's structure and ground state.", "The gap in r²SCAN is typically 20 to 30% too narrow, by our tests."], "caution": "The crystal's structure or ground state is in some doubt; see the notes after the results.", "structure": {"cell": {"a": 6.942, "b": 4.221, "c": 9.304}, "sites": [["La", "4c", 0.2313, 0.25, 0.0655], ["S", "4c", 0.1347, 0.25, 0.3691], ["F", "4c", 0.4528, 0.25, 0.5946]], "relaxed_in": "r²SCAN", "starting_structure": "a calculated one from the Alexandria database"}, "values": {"filled_shells": {"La 5d": {"electrons_per_atom": 1.4, "centre_eV": -2.86, "lower_mark_eV": -9.0, "upper_mark_eV": -0.5}, "La 4f": {"electrons_per_atom": 0.2, "centre_eV": -1.78, "lower_mark_eV": -5.5, "upper_mark_eV": -0.3}, "S 3p": {"electrons_per_atom": 4.7, "centre_eV": -0.87, "lower_mark_eV": -1.6, "upper_mark_eV": -0.3}, "F 2p": {"electrons_per_atom": 5.5, "centre_eV": -4.65, "lower_mark_eV": -5.1, "upper_mark_eV": -4.0}}, "shares_within_0.3_eV_of_the_valence_band_top_percent": {"S 3p": 85, "La 5d": 7, "La 4f": 4, "F 2p": 1, "the rest": 3}, "shares_within_0.3_eV_of_the_conduction_band_bottom_percent": {"La 5d": 55, "La 4f": 36, "S 3p": 2, "F 2p": 1, "the rest": 6}, "shares_of_the_highest_filled_state_percent": {"S 3p": 88, "La 5d": 5, "La 4f": 4, "the rest": 3}, "shares_of_the_lowest_empty_state_percent": {"La 5d": 66, "La 4f": 22, "F 2p": 2, "S 3p": 2, "the rest": 8}}, "ground_state": {"method": "r²SCAN", "program": "our DFT code", "energy_above_hull_meV_per_atom": 136, "magnetic_order": "none"}, "notes_on_the_results": {"notes": ["The remaining notes are on the crystal's structure and ground state.", "The crystal lies 136 meV per atom above another structure of this formula, a measured one (COD 1521890) in space group P4/nmm."]}, "run_times": {"this_property": ["Our DFT code, r²SCAN single point with density of states (12 atoms, 72 k-points, 624-point k-mesh for the density of states): 29 s on 16 vCPUs (Intel Xeon)."]}}